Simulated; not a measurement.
{"formula": "Cu2PuO2(PO4)2", "space_group": "C2/m", "property": "relaxed structure and formation energy", "method": {"name": "r²SCAN+U (U = 3 eV on Cu)", "program": "dft", "known_error": "On oxides, oxysalts and halides of mono- and divalent Cu in our tests, each left out of the fit of its elements' energies, it missed measured formation enthalpies by 0.02 eV per atom on average."}, "notes": ["A learned potential took the relaxation's first steps, and DFT finished it. No distortion of lower symmetry was looked for, except any that an order of spins or orbitals brings, so the crystal may be unstable against one.", "The values with spin–orbit coupling rest on a further run, with no atom moved and the spins started along c. All the others leave it out. With Pa to Cm we haven't tested the coupling's effect on the formation energy against measurement, and it can differ much between functionals and between programs.", "The hull is built from a list of measured and predicted phases of these elements, in the same method. Most of those were relaxed by a learned potential and then loosely by DFT, which in a few left the potential's cell as it was.", "The energies of the metals with a U, and of O₂, F₂ and Cl₂, each have a shift that is fitted to measured formation enthalpies.", "The density takes Pu's mass number as 244.", "A label such as O1 counts that element's sites, in the structure's order.", "Our list of phases has no other structure of this formula, so none was compared.", "A partly filled 5f shell has several states in r²SCAN, and a calculation can end in one that is up to 0.1 eV per atom above the lowest, with another gap and another ranking of the magnetic orders.", "The moments on plutonium are the spins alone, without the orbital moment, which opposes the spin and is usually as large or larger. The real moments on plutonium, and their order, may be quite different, or they may vanish.", "Plutonium has no stable isotope, so this crystal is radioactive.", "Its gap is called direct or indirect in the zone of the magnetic cell, which is twice as large as the crystal's primitive cell and folds its bands. r²SCAN puts the filled 5f levels of plutonium too high and the empty ones too low, so the real gap may be much wider than r²SCAN's, as it was by 1.5 to 2 eV in our tests of three dioxides.", "r²SCAN+U can choose the wrong magnetic order, or give one to a crystal that really has none."], "caution": "Some of these results are doubtful; see the notes after them.", "values": {"formation_energy_eV_per_atom": -2.191, "energy_above_hull_meV_per_atom": 0, "band_gap_eV": 1.61, "gap_is_direct": false, "least_direct_gap_eV": 1.75, "density_g_per_cm3": 5.03, "volume_Å3_per_atom": 13.06, "magnetic_order": "antiferromagnetic", "kind_of_order_is_decided_in_this_method": true, "net_moment_μB_per_formula_unit": 0.0, "formation_energy_with_spin_orbit_eV_per_atom": -2.213, "band_gap_with_spin_orbit_eV": 1.56, "dimensions_of_bonding": 3, "is_polar": false, "nearest_neighbours_Å": {"P–O": 1.51, "Pu–O": 1.76, "Cu–O": 1.95}, "neighbours": {"Cu": "6 O (2 at 1.95, 2 at 1.96 and 2 at 2.63 Å) [CuO₄ square, angles 80 to 100°]", "Pu": "6 O (2 at 1.76 and 4 at 2.26 Å, the nearest two 180° apart) [PuO₆ octahedron, uneven bonds]", "P": "4 O (2 at 1.51, 1 at 1.56 and 1 at 1.57 Å)", "O1": "1 Pu at 1.76 Å and 2 Cu at 2.63 Å", "O2 and O3": "1 P at 1.56 to 1.57 Å and 2 Cu at 1.95 to 1.96 Å", "O4": "1 P at 1.51 Å and 1 Pu at 2.26 Å"}, "shortest_distances_of_other_pairs_Å": {"Cu–Cu": 2.88, "Cu–Pu": 3.97}, "lowest_mixture_of_other_formulas": [{"formula": "PuO(PO4)", "space_group": "P-1", "share_of_atoms": 0.467, "formation_energy_eV_per_atom": -2.899, "structure_is_by_analogy": true}, {"formula": "Cu3(PO4)2", "space_group": "P-1", "share_of_atoms": 0.433, "formation_energy_eV_per_atom": -1.772, "structure_is_from": "the Materials Project"}, {"formula": "CuO", "space_group": "C2/c", "share_of_atoms": 0.067, "formation_energy_eV_per_atom": -0.813, "structure_is_from": "the Materials Project"}, {"formula": "O2", "share_of_atoms": 0.033}], "energy_above_that_mixture_meV_per_atom": -16}, "structure": {"cell": {"a": 14.091, "b": 5.763, "c": 5.035, "beta": 106.64}, "sites": [["Cu", "4e", 0.25, 0.25, 0], ["Pu", "2c", 0, 0, 0.5], ["P", "4i", 0.3491, 0, 0.5786], ["O", "4i", 0.0879, 0, 0.8297], ["O", "4i", 0.2799, 0, 0.2732], ["O", "4i", 0.2804, 0, 0.7734], ["O", "8j", 0.0898, 0.2803, 0.3687]], "relaxed_in": "r²SCAN+U (U = 3 eV on Cu)", "before_relaxation": {"source": "a guess, made by putting other elements into another crystal's structure, and relaxing or resizing it with learned potentials", "space_group": "C2/m", "cell": {"a": 14.105, "b": 5.747, "c": 5.019, "beta": 106.29}, "sites": [["Cu", "4e", 0.25, 0.25, 0], ["Pu", "2c", 0, 0, 0.5], ["P", "4i", 0.3489, 0, 0.5767], ["O", "4i", 0.0866, 0, 0.8369], ["O", "4i", 0.28, 0, 0.2717], ["O", "4i", 0.2805, 0, 0.773], ["O", "8j", 0.091, 0.2799, 0.3735]]}}, "notes_on_the_results": {"notes": ["Through its 6 O, Cu shares faces with 2 Cu, and corners with 2 Pu and 4 P. Through its 6 O, Pu shares corners with 4 Cu and 4 P. Through its 4 O, P shares corners with 4 Cu and 2 Pu.", "The formation energy is relative to Cu's fitted energy, distorted δ-Pu (not its usual form, antiferromagnetic in r²SCAN, unlike the real metal), black P (measured enthalpies usually start from red P or else from white P, which lies higher) and O₂'s fitted energy.", "The relaxed crystal is itself among the listed phases, one built by analogy with a form of Cu₂UP₂O₁₀.", "Occupations of the d shells' natural orbitals, out of 1 for each spin, with U = 3 eV on Cu: Cu, majority 1.00 × 3, 0.99 × 2 and minority 1.00 × 3, 0.98, 0.30.", "The electrons with a U may settle in several states, and this is the lowest that a search found in this cell."]}, "run_times": {"relaxation_and_ground_state": ["The learned potential PET-OMat, first guess at the structure, which DFT may not use (15 atoms): 15 s on 4 vCPUs (Intel Xeon).", "r²SCAN+U single point, 12 runs: from 33 s (15 atoms, 60 k-points, spin-polarised, light settings) to 81 s (30 atoms, 16 k-points, spin-polarised, light settings) on 4 vCPUs (Intel Xeon), summing to 11 min.", "r²SCAN+U single point, 22 runs (spin-polarised): from 23 s (30 atoms, 24 k-points, light settings) to 3.9 min (30 atoms, 120 k-points) on 16 vCPUs (Intel Xeon), summing to 20 min.", "r²SCAN+U search for the lowest filling of the orbitals, 2 runs (spin-polarised, light settings): 39 s (30 atoms, 9 k-points) and 42 s (15 atoms, 15 k-points) on 4 vCPUs (Intel Xeon).", "r²SCAN+U relaxation (15 atoms, 48 k-points, spin-polarised, 12 steps): 98 s on 16 vCPUs (Intel Xeon).", "r²SCAN+U single point with band energies, 3 runs (30 atoms, spin-polarised): from 1.9 min (25 k-points, bands at 9 k-points) to 4.7 min (120 k-points, bands at 72 k-points) on 16 vCPUs (Intel Xeon), summing to 11 min.", "r²SCAN+U+SOC single point with band energies (30 atoms, 25 k-points, bands at 9 k-points): 4.1 min on 16 vCPUs (Intel Xeon).", "Together these used 11 vCPU-hours."]}}